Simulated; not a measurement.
{"series": "RhCl3* + H* → RhCl2* + HCl* on RhAl(110)", "what_changes": "the layer that covers the face", "about": "These values are gathered from the members' own records, and the series may have further members that aren't given here. A pair of members is compared in the methods that have both. The methods disagree on it if two put it in opposite orders, each by more than any stated margin, and it's otherwise too close to tell if one is within that margin. Signs are counted likewise. A percentage is null where the mean size is within the margin. Agreement between methods doesn't show that they're right.", "quantities": [{"quantity": "the top above the reactants, in eV", "methods_and_checks": ["Plane-wave PAW DFT. rev-vdW-DF2 made the structures and vibrations, from starts that learned potentials proposed, and r²SCAN+rVV10, optB88-vdW and RPBE are single points on those structures. optB88-vdW is close kin to rev-vdW-DF2, so their agreement shows little. RPBE has no dispersion, so it binds large fragments too weakly, to the slab and to each other. A star marks what is adsorbed. Energies are electronic, with no zero-point energy unless they say so. PET-MAD ran with D3 dispersion. A covered cell keeps its whole layer, and no barrier to getting through that is counted. Against 15 barriers of small molecules on Ru, Rh, Ir and NiAl, derived from measurements (three are those of functionals that match molecular beams, one of them RPBE), the mean absolute error was 0.41 eV (46% of the mean size) in rev-vdW-DF2, 0.50 (55%) in r²SCAN+rVV10, 0.35 (39%) in optB88-vdW and 0.16 (18%) in RPBE. On average rev-vdW-DF2 put the 7 from the gas 0.56 eV (77%) too low, the 5 splittings on the surface 0.29 eV (31%) too low and the 3 recombinations 0.28 eV (22%) too high. In rev-vdW-DF2, 29 differences between them of over 0.2 eV (0.87 on average) were 58% off, and 86% had the right sign. So rev-vdW-DF2 missed our pass mark (0.2 eV and 25%, with differences under 50% off and 85% right in sign). RPBE met it. Trends between faces are barely tested. No measured case had a halogen, a precursor or a large ligand, or was on Mo or a silicide. That check is of clean faces. Among spectators only two values were checked, water's binding among O on Ru and CO's barrier to burning among O on Rh (with 0.44 of a layer, against the measured 0.5), and the mean absolute error was 0.18 eV (20% of the mean size) in rev-vdW-DF2, 0.33 (37%) in r²SCAN+rVV10, 0.18 (21%) in optB88-vdW and 0.27 (30%) in RPBE. These are too few for a pass."], "members": [{"member": "none", "note": "On the lowest proposed path DFT couldn't converge this step's saddle, so the barrier is only an estimate, which may be too high or too low.", "rev-vdW-DF2": 0.67, "r²SCAN+rVV10": 0.95, "optB88-vdW": 0.61, "RPBE": 0.37}, {"member": "H*, 12 in the cell, or 11.9 a nm²", "note": "Its own record lists doubts. ", "rev-vdW-DF2": 1.7, "r²SCAN+rVV10": 1.89, "optB88-vdW": 1.74, "RPBE": 1.54}], "agreement": {"margin": 0.05, "all methods but RPBE": {"on_each_member's_sign": {"agree": 2, "disagree": 0}, "on_each_pair's_order": {"agree": 1, "disagree": 0}}, "all methods": {"on_each_member's_sign": {"agree": 2, "disagree": 0}, "on_each_pair's_order": {"agree": 1, "disagree": 0}}, "r²SCAN+rVV10 against rev-vdW-DF2": {"on_each_member's_sign": {"agree": 2, "disagree": 0}, "on_each_pair's_order": {"agree": 1, "disagree": 0}, "mean_difference": 0.235, "mean_absolute_difference_as_percent_of_the_mean_size": 19.8, "mean_absolute_difference_in_changes_between_members_as_percent_of_their_mean_size": 8.7}, "optB88-vdW against rev-vdW-DF2": {"on_each_member's_sign": {"agree": 2, "disagree": 0}, "on_each_pair's_order": {"agree": 1, "disagree": 0}, "mean_difference": -0.01, "mean_absolute_difference_as_percent_of_the_mean_size": 4.2, "mean_absolute_difference_in_changes_between_members_as_percent_of_their_mean_size": 9.7}, "RPBE against rev-vdW-DF2": {"on_each_member's_sign": {"agree": 2, "disagree": 0}, "on_each_pair's_order": {"agree": 1, "disagree": 0}, "mean_difference": -0.23, "mean_absolute_difference_as_percent_of_the_mean_size": 19.4, "mean_absolute_difference_in_changes_between_members_as_percent_of_their_mean_size": 13.6}}}]}